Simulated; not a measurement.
{"subject": "A step of wet etching: the Ga–As bond of Ga(OH)₂(H₂O)–AsH₂, attacked in water by H₂O₂ with H₃O⁺, as an oxidant, with 3 further water molecules", "context": "The cluster is a free molecule that stands for one site of GaAs, with no lattice to hold it. A metal starts with at most four neighbours here, fewer than it has in many solids, and so may react far more easily than its film. Its levels include its uptake of water, which is taken to be fast, so they aren't like for like with a nonmetal's. It can take up only the case's own few waters, which it shares with any second metal, so it may still have too few. The etchant is met in acid peroxide baths. Clusters and etchants are crossed systematically, so this needn't be a workable etch, and one step's rate isn't a film's etch rate.", "cluster_smiles": "[OH][Ga:1]([OH])(<-[OH2])[AsH2:2]", "etchant_smiles": "[OH:3][OH:4].[OH3+]", "numbered_atoms": "1 is the centre, 2 leaves it, and 3 or an atom like it attacks, and parts from 4. Protons on N, O, S and halogens are free to move, so the names are of the starting forms.", "total_charge": 1, "method": {"search": "A learned potential (OrbMol-v2), with a correction for the solvent that we fitted to DFT, searched at random for the complexes, intermediates and saddles, with protons passing directly or by way of the other molecules. It kept only paths on which the named etchant breaks the named bond, though a water may bind the centre too, and which leave the cluster's other bonds whole. So an attack by another of the molecules, on another bond or on a capping group may be faster. Most of that search ran on a quicker network that we taught to copy the potential, which then refined the lowest. A second search tried more of the waters on each metal, and other ways of sharing them and their protons, at the minima and saddles of the likelier paths, and a third did so again at those that then seemed to decide the barrier. DFT converged those that seemed clearly lower, and ωB97M-V chose among them. B3LYP-D4 binds each of a metal's ligands about 10 kJ/mol more weakly than ωB97M-V. That, and its liking for H₃O⁺, were then allowed for in choosing those forms, the paths and the side wells. A further search sought only a 1,2-shift, in which the oxidant's O binds one end of the bond, and the other end moves on to it as the oxidant splits. All structures are closed shells, so no path by way of radicals, or of the solid's own electrons and holes, was searched.", "structures_and_vibrations": "B3LYP-D4 in PySCF, in a C-PCM continuum of water with SMD's radii (but at least 2 Å for metals), then converged the lowest candidates, followed each saddle downhill to both its ends by relaxations in short steps, and gave the vibrations, by differences of its forces. Its basis is def2-SVP on H to F, and def2-TZVP on heavier atoms without the main groups' f functions, with diffuse functions on N, chalcogens and halogens. Every structure, vibration and energy here is from DFT or beyond. ", "energies": "Final energies are single points by PySCF, in the def2-TZVPD basis with density fitting, in SMD's continuum of water at 25 °C, with SMD18's radii for Br and I and at least 2 Å for each metal. Elements past Kr have def2's scalar-relativistic core potentials, and there is no other relativity, no spin–orbit coupling and no counterpoise correction. The second continuum is C-PCM, with 1.2 times the van der Waals radii (1.32 Å for H, and at least 2.4 Å for metals) and no surface tensions. The values in a vacuum are on the same structures. There most ions with two or more negative charges don't bind their last electrons, which only the basis holds in. CCSD(T) is a composite estimate of its basis limit in a vacuum, with ωB97M-V's solvation energy added: Hartree–Fock in quadruple zeta, MP2's correlation extrapolated from triple and quadruple zeta (both by PySCF), and Psi4's DLPNO-CCSD(T) less its local MP2 in triple zeta, with its normal cut-offs, but for a tight one on pairs and looser ones on triples. The bases are jun-cc-pV(n+d)Z for H, B to F and Al to Cl, cc-pwCVnZ for the d block, and aug-cc-pwCVnZ less its highest diffuse shell for the heavier p block, with core potentials from Cu on. The d block's outer cores and the heavier p block's d shells are correlated, and other cores are frozen. On 14 small reactions of ours, the local approximation was 0.014 eV (0.6% of their mean size) from canonical CCSD(T) on average, and at most 0.04 eV (3%), and bound every complex a little too weakly.", "charges_and_bond_orders": "Charges, Wiberg's bond orders (both in intrinsic atomic orbitals) and frontier levels are ωB97M-V's in SMD. Atoms are numbered by their lines in that point's own structure, and angles are in degrees.", "free_energies": "A free energy adds to each method's energy the zero-point and thermal terms of a rigid rotor and harmonic oscillator, with Grimme's free-rotor entropy for soft modes, at 1 mol/L. Each state is the lowest arrangement that was found for it, with no symmetry number or entropy of conformers, so values are for one bond. Changes of conformer and of hydrogen bonds, the moves of protons away from an intermediate's centre or within the reactants' and products' complexes, and a metal's uptake of water are all taken to be fast.", "barriers_and_rates": "The barrier is the largest rise in free energy along the path, from the separate reactants, their complex, or any intermediate that is reached before that rise's top. B3LYP-D4, with estimated thermal terms, judges which minima off the path are so reached. But where such a minimum seemed deep enough to raise the barrier, and its way in lay within about 30 kJ/mol of that top, ωB97M-V at 25 °C settles it for all methods. Every method's barrier is along the path that is lowest by ωB97M-V, which needn't be its own lowest. Rates are Eyring's, with no tunnelling or recrossing. The continuum is that of pure water at 25 °C at every temperature, which is a rough stand-in for a hot or concentrated bath, and its own entropy is counted in the energy. Bringing molecules together costs a gas's entropy here, so a barrier from the separate reactants probably grows too fast with temperature, by roughly 15 kJ/mol in 100 K, and these rates give no reliable activation energy."}, "known_errors": "These calculations missed their check against measurements, in every method. On 31 measured rates of molecules in water, ωB97M-V's barriers are 13 kJ/mol (17%) off on average, which is over a hundredfold in rate. It orders 49 of 53 clearly different pairs of molecules' rates rightly, but its differences are about as far off as the measured ones are large. Against 19 etch rates of Si, Ge and their compounds, each taken as one site's barrier, it's 27 kJ/mol (30%) off, and orders only 16 of 21 clear pairs rightly, so it doesn't predict selectivities. Its 22 activation energies are 30 kJ/mol (51%) too low on average. No molecule tested an oxidation, fluoride's attack on Si, or any bond of Si or Ge but Si–O, and nothing tested HfO₂, ZrO₂, a low-k film or any III–V compound but AlN. For metals, ωB97M-V's barriers are 15 kJ/mol (29%) too low on average for eight exchanges on dissolved Al and Ga. Against nine etch rates of metals' oxides they are 44 (54%) too low, and order only 8 of 14 clear pairs rightly. In our oxidations by peroxides, ωB97M-V is on average 14 kJ/mol (about 12% of the barrier) above CCSD(T) at 100 highest saddles whose O–O is over 1.7 Å, by up to 49, but on average level with it at 292 shorter ones. So a barrier with a long O–O is probably too high, and its choice between two mechanisms with unlike O–O lengths is unreliable. The products' complex is the lowest oxidised form that was found, which may lie further steps beyond the last saddle. In our own tests, three new searches in place of the one, with an earlier and less thorough way of following them up, moved 102 barriers by 4 kJ/mol (6%) on average, 13 of them by over 10, and by at most 26. Converging and vibrating the structures again in a triple-zeta basis on every atom moved 21 smaller cases' barriers by 1.2 kJ/mol (1.4%) on average, and by at most 4. The forces leave out the grid's response. Adding it, on a finer grid, moved 34 structures' free energies by 0.3 kJ/mol on average (0.4% of a typical barrier), and by at most 3.", "separate_reactants": {"about": "The zero of every level is the cluster alone at 1 mol/L, and the etchant together with its waters at 1 mol/L, each in the continuum. That leaves out the coming together of H₂O₂ and H₃O⁺ from a dilute bath, whose free energy is +17 kJ/mol by ωB97M-V at 1 mol/L, from three waters round each. Its metal has taken up no more water there, so the other levels include any that it then binds. The etchant's waters are arranged as in a further search, for forms with fewer hydrogen bonds, whose softer vibrations lower the free energy. ", "cluster": {"centre": "Ga2", "centre's_charge": 1.08, "centre's_neighbours": [{"atoms": "Ga2–As5", "group": "AsH₂, which leaves", "length_ang": 2.428, "bond_order": 0.95, "charge": -0.14}, {"atoms": "Ga2–O1", "group": "OH", "length_ang": 1.856, "bond_order": 0.68, "charge": -0.94, "hydrogen_bonds_accepted": 0, "angle_from_the_leaving_atom": 122}, {"atoms": "Ga2–O3", "group": "OH₂", "length_ang": 2.097, "bond_order": 0.33, "charge": -0.68, "hydrogen_bonds_accepted": 0, "angle_from_the_leaving_atom": 106}, {"atoms": "Ga2–O4", "group": "OH", "length_ang": 1.854, "bond_order": 0.68, "charge": -0.94, "hydrogen_bonds_accepted": 0, "angle_from_the_leaving_atom": 123}], "highest_filled_eV": -8.891, "lowest_empty_eV": 0.555}, "etchant_with_its_waters": {"molecules": "H₂O₂ + H₃O⁺ + 3 H₂O", "highest_filled_eV": -10.837, "imaginary_modes_counted_as_real_per_cm": ["13i"]}}, "mechanism": "oxidation in several steps", "lowest_path_found": [{"point": "the reactants' complex", "molecules": "AsGaH₇O₃⁺ + H₂O₂ + 4 H₂O", "free_energy_at_25_C_kJ_per_mol": {"ωB97M-V": -28.4, "PBE0-D3(BJ)": -35.8, "r²SCAN-D4": -37.2, "LC-ωPBE-D3(BJ)": -24.1, "ωB97M-V in C-PCM": -37.4}, "energy_without_thermal_terms_by_ωB97M-V_kJ_per_mol": -110.4, "centre": "Ga2", "centre's_charge": 1.08, "centre's_neighbours": [{"atoms": "Ga2–As5", "group": "AsH₂, which leaves", "length_ang": 2.41, "bond_order": 1.02, "charge": -0.07}, {"atoms": "Ga2–O1", "group": "OH", "length_ang": 1.858, "bond_order": 0.66, "charge": -0.87, "hydrogen_bonds_accepted": 1, "angle_from_the_leaving_atom": 132}, {"atoms": "Ga2–O3", "group": "OH₂", "length_ang": 1.974, "bond_order": 0.44, "charge": -0.7, "hydrogen_bonds_accepted": 0, "angle_from_the_leaving_atom": 113}, {"atoms": "Ga2–O4", "group": "OH₂", "length_ang": 1.967, "bond_order": 0.45, "charge": -0.71, "hydrogen_bonds_accepted": 0, "angle_from_the_leaving_atom": 110}]}, {"point": "saddle 1", "what": "Between the two ends of its descents, Ga2–O6 forms and H18 moves from O6 to O10.", "unstable_mode_per_cm": "136i", "that_mode_mostly_changes": ["O6–H18", "O10–H18"], "free_energy_at_25_C_kJ_per_mol": {"ωB97M-V": 17.9, "PBE0-D3(BJ)": 12.5, "r²SCAN-D4": 1.8, "LC-ωPBE-D3(BJ)": 21.6, "ωB97M-V in C-PCM": -0.1}, "energy_without_thermal_terms_by_ωB97M-V_kJ_per_mol": -56.1, "centre": "Ga2", "centre's_charge": 1.02, "centre's_neighbours": [{"atoms": "Ga2–As5", "group": "AsH₂, which leaves", "length_ang": 2.427, "bond_order": 0.98, "charge": -0.11}, {"atoms": "Ga2–O1", "group": "OH", "length_ang": 1.886, "bond_order": 0.62, "charge": -0.87, "hydrogen_bonds_accepted": 1, "angle_from_the_leaving_atom": 131}, {"atoms": "Ga2–O4", "group": "OH₂", "length_ang": 2.004, "bond_order": 0.41, "charge": -0.7, "hydrogen_bonds_accepted": 0, "angle_from_the_leaving_atom": 116}, {"atoms": "Ga2–O6", "group": "O(O)", "length_ang": 2.123, "bond_order": 0.38, "charge": -0.48, "hydrogen_bonds_accepted": 1, "angle_from_the_leaving_atom": 99}, {"atoms": "Ga2–O8", "group": "OH₂", "length_ang": 2.185, "bond_order": 0.3, "charge": -0.7, "hydrogen_bonds_accepted": 0, "angle_from_the_leaving_atom": 95}], "other_changing_bonds": [{"atoms": "O6–H18", "length_ang": 1.357, "bond_order": 0.3}, {"atoms": "O10–H18", "length_ang": 1.105, "bond_order": 0.54}]}, {"point": "intermediate 1", "what": "an intermediate with the bond whole, and a new group other than water on the metal", "molecules": "AsGaH₇O₄⁺ + 5 H₂O", "free_energy_at_25_C_kJ_per_mol": {"ωB97M-V": -28.1, "PBE0-D3(BJ)": -34.9, "r²SCAN-D4": -36.2, "LC-ωPBE-D3(BJ)": -25.9, "ωB97M-V in C-PCM": -43.0}, "energy_without_thermal_terms_by_ωB97M-V_kJ_per_mol": -95.1, "centre": "Ga2", "centre's_charge": 1.07, "centre's_neighbours": [{"atoms": "Ga2–As5", "group": "AsH₂, which leaves", "length_ang": 2.411, "bond_order": 1.02, "charge": -0.07}, {"atoms": "Ga2–O1", "group": "OH₂", "length_ang": 1.954, "bond_order": 0.47, "charge": -0.72, "hydrogen_bonds_accepted": 0, "angle_from_the_leaving_atom": 112}, {"atoms": "Ga2–O3", "group": "OH₂", "length_ang": 1.957, "bond_order": 0.46, "charge": -0.71, "hydrogen_bonds_accepted": 0, "angle_from_the_leaving_atom": 117}, {"atoms": "Ga2–O7", "group": "O(O)", "length_ang": 1.896, "bond_order": 0.57, "charge": -0.51, "hydrogen_bonds_accepted": 1, "angle_from_the_leaving_atom": 123}]}, {"point": "saddle 2", "what": "Between the two ends of its descents, Ga2–O1 forms, As5–O6 forms, Ga2–As5 breaks, O6–O7 breaks, H19 moves from O9 to O7 and H21 moves from O4 to O9.", "unstable_mode_per_cm": "492i", "that_mode_mostly_changes": ["O6–O7", "As5–O6"], "free_energy_at_25_C_kJ_per_mol": {"ωB97M-V": 77.6, "PBE0-D3(BJ)": 60.3, "r²SCAN-D4": 20.9, "LC-ωPBE-D3(BJ)": 101.7, "ωB97M-V in C-PCM": 69.7}, "energy_without_thermal_terms_by_ωB97M-V_kJ_per_mol": 11.2, "centre": "Ga2", "centre's_charge": 1.09, "centre's_neighbours": [{"atoms": "Ga2–As5", "group": "AsH₂, which leaves", "length_ang": 2.501, "bond_order": 0.78, "charge": -0.04}, {"atoms": "Ga2–O1", "group": "OH₂", "length_ang": 2.164, "bond_order": 0.3, "charge": -0.68, "hydrogen_bonds_accepted": 0, "angle_from_the_leaving_atom": 89}, {"atoms": "Ga2–O3", "group": "OH₂", "length_ang": 1.978, "bond_order": 0.43, "charge": -0.71, "hydrogen_bonds_accepted": 0, "angle_from_the_leaving_atom": 121}, {"atoms": "Ga2–O4", "group": "OH", "length_ang": 1.852, "bond_order": 0.67, "charge": -0.87, "hydrogen_bonds_accepted": 1, "angle_from_the_leaving_atom": 132}, {"atoms": "Ga2–O6", "group": "O(O)", "length_ang": 1.943, "bond_order": 0.51, "charge": -0.49, "hydrogen_bonds_accepted": 1, "angle_from_the_leaving_atom": 77}], "other_changing_bonds": [{"atoms": "As5–O6", "length_ang": 2.808, "bond_order": 0.22}, {"atoms": "O6–O7", "length_ang": 1.722, "bond_order": 0.7}, {"atoms": "O7–H19", "length_ang": 1.028, "bond_order": 0.64}, {"atoms": "O9–H19", "length_ang": 1.544, "bond_order": 0.19}]}, {"point": "the products' complex", "molecules": "AsGaH₇O₄⁺ + 5 H₂O", "free_energy_at_25_C_kJ_per_mol": {"ωB97M-V": -343.6, "PBE0-D3(BJ)": -337.1, "r²SCAN-D4": -342.2, "LC-ωPBE-D3(BJ)": -344.5, "ωB97M-V in C-PCM": -341.5}, "energy_without_thermal_terms_by_ωB97M-V_kJ_per_mol": -412.3, "centre": "Ga2", "centre's_charge": 1.41, "centre's_neighbours": [{"atoms": "Ga2–As5", "group": "AsH₂(O), which leaves", "length_ang": 3.448, "bond_order": 0.03, "charge": 0.63}, {"atoms": "Ga2–O1", "group": "OH", "length_ang": 1.828, "bond_order": 0.7, "charge": -0.87, "hydrogen_bonds_accepted": 1}, {"atoms": "Ga2–O3", "group": "OH", "length_ang": 1.83, "bond_order": 0.7, "charge": -0.87, "hydrogen_bonds_accepted": 1}, {"atoms": "Ga2–O4", "group": "OH₂", "length_ang": 1.917, "bond_order": 0.49, "charge": -0.72, "hydrogen_bonds_accepted": 0}, {"atoms": "Ga2–O7", "group": "OH(As)", "length_ang": 1.902, "bond_order": 0.5, "charge": -0.76, "hydrogen_bonds_accepted": 0}]}], "barrier": {"at_25_C_kJ_per_mol": {"ωB97M-V": 105.9, "PBE0-D3(BJ)": 96.1, "r²SCAN-D4": 58.1, "LC-ωPBE-D3(BJ)": 127.5, "ωB97M-V in C-PCM": 112.7}, "range_over_the_methods_kJ_per_mol": 69.4, "that_range_as_percent_of_ωB97M-V's_barrier": 66, "by_ωB97M-V_it_runs": "from the reactants' complex to saddle 2", "its_parts_by_ωB97M-V_kJ_per_mol": {"energy_in_a_vacuum": 110.8, "the_continuum": 10.8, "zero_point_energy": -12.4, "thermal_enthalpy": 3.0, "minus_T_times_entropy": -6.2}, "the_same_rise_by_the_structures'_B3LYP-D4_kJ_per_mol": 87.0}, "rates": [{"celsius": 25, "barrier_by_ωB97M-V_kJ_per_mol": 105.9, "log10_of_the_rate_per_second_with_1_mol_per_L_of_etchant_with_its_parts_together": {"ωB97M-V": -5.8, "PBE0-D3(BJ)": -4.0, "r²SCAN-D4": 2.6, "LC-ωPBE-D3(BJ)": -9.6, "ωB97M-V in C-PCM": -7.0}}, {"celsius": 80, "barrier_by_ωB97M-V_kJ_per_mol": 106.0, "log10_of_the_rate_per_second_with_1_mol_per_L_of_etchant_with_its_parts_together": {"ωB97M-V": -2.8, "PBE0-D3(BJ)": -1.3, "r²SCAN-D4": 4.4, "LC-ωPBE-D3(BJ)": -6.0, "ωB97M-V in C-PCM": -3.8}}], "another_path": {"mechanism": "oxidation in one step", "points": ["the reactants' complex", {"point": "saddle 3", "what": "Between the two ends of its descents, Ga2–O7 forms, As5–O7 forms, Ga2–As5 breaks, O6–O7 breaks and H26 moves from O3 to O6.", "unstable_mode_per_cm": "517i", "that_mode_mostly_changes": ["O6–O7", "As5–O7"], "free_energy_at_25_C_kJ_per_mol": {"ωB97M-V": 86.8, "PBE0-D3(BJ)": 66.2, "r²SCAN-D4": 11.0, "LC-ωPBE-D3(BJ)": 117.3, "ωB97M-V in C-PCM": 68.6}, "energy_without_thermal_terms_by_ωB97M-V_kJ_per_mol": 16.8, "centre": "Ga2", "centre's_charge": 1.09, "centre's_neighbours": [{"atoms": "Ga2–As5", "group": "AsH₂, which leaves", "length_ang": 2.55, "bond_order": 0.7, "charge": -0.07}, {"atoms": "Ga2–O1", "group": "OH₂", "length_ang": 2.148, "bond_order": 0.3, "charge": -0.68, "hydrogen_bonds_accepted": 0, "angle_from_the_leaving_atom": 91}, {"atoms": "Ga2–O3", "group": "OH₂", "length_ang": 2.038, "bond_order": 0.38, "charge": -0.7, "hydrogen_bonds_accepted": 0, "angle_from_the_leaving_atom": 158}, {"atoms": "Ga2–O4", "group": "OH", "length_ang": 1.875, "bond_order": 0.62, "charge": -0.88, "hydrogen_bonds_accepted": 1, "angle_from_the_leaving_atom": 108}, {"atoms": "Ga2–O7", "group": "OH(O)", "length_ang": 2.045, "bond_order": 0.35, "charge": -0.41, "hydrogen_bonds_accepted": 0, "angle_from_the_leaving_atom": 74}, {"atoms": "Ga2–O10", "group": "OH₂", "length_ang": 2.1, "bond_order": 0.35, "charge": -0.7, "hydrogen_bonds_accepted": 0, "angle_from_the_leaving_atom": 93}], "other_changing_bonds": [{"atoms": "As5–O7", "length_ang": 2.805, "bond_order": 0.21}, {"atoms": "O6–O7", "length_ang": 1.753, "bond_order": 0.74}]}, "the products' complex"], "barrier_at_25_C_kJ_per_mol": {"ωB97M-V": 115.2, "PBE0-D3(BJ)": 102.0, "r²SCAN-D4": 48.2, "LC-ωPBE-D3(BJ)": 143.2, "ωB97M-V in C-PCM": 111.6}}, "other_minima": [{"point": "intermediate 2", "what": "an intermediate with the bond whole, and a new group other than water on the metal", "molecules": "AsGaH₉O₅⁺ + 4 H₂O", "free_energy_at_25_C_kJ_per_mol": {"ωB97M-V": -17.3, "PBE0-D3(BJ)": -18.7, "r²SCAN-D4": -23.8, "LC-ωPBE-D3(BJ)": -11.3, "ωB97M-V in C-PCM": -34.0}, "energy_without_thermal_terms_by_ωB97M-V_kJ_per_mol": -89.8, "centre": "Ga2", "centre's_charge": 1.04, "centre's_neighbours": [{"atoms": "Ga2–As5", "group": "AsH₂, which leaves", "length_ang": 2.419, "bond_order": 1.0, "charge": -0.09}, {"atoms": "Ga2–O1", "group": "OH", "length_ang": 1.876, "bond_order": 0.6, "charge": -0.84, "hydrogen_bonds_accepted": 2, "angle_from_the_leaving_atom": 132}, {"atoms": "Ga2–O3", "group": "OH₂", "length_ang": 1.964, "bond_order": 0.46, "charge": -0.7, "hydrogen_bonds_accepted": 0, "angle_from_the_leaving_atom": 118}, {"atoms": "Ga2–O4", "group": "OH₂", "length_ang": 2.141, "bond_order": 0.32, "charge": -0.69, "hydrogen_bonds_accepted": 0, "angle_from_the_leaving_atom": 99}, {"atoms": "Ga2–O7", "group": "OH(O)", "length_ang": 2.311, "bond_order": 0.25, "charge": -0.38, "hydrogen_bonds_accepted": 0, "angle_from_the_leaving_atom": 92}]}], "net_reaction": {"about": "That bond's reaction with the neutral reagent, between separate molecules in the continuum with no explicit water, each at 1 mol/L but for water, which is pure. The form of [OH][Ga]([OH])(<-[OH2])[O][AsH2] that is used has OH(As)(Ga) and OH(Ga) in place of the named form's O(As)(Ga) and OH₂(Ga), since none was found that is clearly lower by ωB97M-V. The path's own products may differ from these, as by taking up water. Against eight measured equilibria, ωB97M-V's net reactions are 28 kJ/mol (109%) too favourable for the four in which HF replaces a borate's OH, and 6 (47%) off on average for the rest.", "smiles": "OO + [OH][Ga]([OH])(<-[OH2])[AsH2] >> O + [OH][Ga]([OH])(<-[OH2])[O][AsH2]", "free_energy_at_25_C_kJ_per_mol": {"ωB97M-V": -310.3, "PBE0-D3(BJ)": -292.1, "r²SCAN-D4": -298.9, "LC-ωPBE-D3(BJ)": -309.0, "CCSD(T)": -316.4, "ωB97M-V in C-PCM": -293.4}, "energy_without_thermal_terms_by_ωB97M-V_kJ_per_mol": -324.6}, "other_saddles_or_held_points": {"about": "These are the structures' own B3LYP-D4 energies, with no thermal terms, above the reactants' complex. None is on the paths above.", "list": [{"between": ["the products' complex", "an intermediate with the bond whole, and no new group other than water on the metal, after the oxidant has split"], "is_a_saddle": true, "energy_kJ_per_mol": -256.8, "changing_bonds_ang": ["Ga–As 3.35"]}, {"between": ["an intermediate with the bond whole, and no new group other than water on the metal, after the oxidant has split", "an intermediate with the bond whole, and no new group other than water on the metal, after the oxidant has split"], "is_a_saddle": true, "energy_kJ_per_mol": -227.7, "changing_bonds_ang": ["O–H 1.21", "O–H 1.38", "O–H 1.21", "O–H 1.09"]}, {"between": ["the reactants' complex", "intermediate 2"], "is_a_saddle": true, "energy_kJ_per_mol": 31.9, "changing_bonds_ang": ["Ga–O 3.34"]}, {"between": ["intermediate 2", "intermediate 1"], "is_a_saddle": true, "energy_kJ_per_mol": 83.2, "changing_bonds_ang": ["O–H 1.47", "O–H 1.46", "O–H 1.05", "O–H 1.22", "O–H 1.05", "O–H 1.20"]}, {"between": ["the reactants' complex", "an intermediate with the bond whole, and no new group other than water on the metal, after the oxidant has split"], "is_a_saddle": true, "energy_kJ_per_mol": 103.4, "changing_bonds_ang": ["As–O 2.40", "O–O 1.78"]}, {"between": ["the products' complex", "intermediate 2"], "is_a_saddle": true, "energy_kJ_per_mol": 105.8, "changing_bonds_ang": ["Ga–As 2.52", "O–H 1.02", "As–O 2.73", "O–O 1.83", "O–H 1.55"]}]}, "starts_in_the_search": 12655, "doubts": ["Some of these results are doubtful; see the notes after them."], "series": ["Ga(OH)₂(H₂O) bound to an element of group V, in which what changes is the group that leaves", "M(OH)₂(H₂O)–AsH₂, in which what changes is the element M", "Ga(OH)₂(H₂O)–AsH₂ with each etchant"], "structures_ang": {"the separate cluster": ["O 1.204 1.830 0.206", "Ga 0.105 0.478 -0.433", "O -0.895 -0.061 1.330", "O -1.271 1.436 -1.225", "As 0.986 -1.588 -1.354", "H 2.050 1.479 0.519", "H -0.441 -0.756 1.840", "H -1.039 0.674 1.952", "H -1.886 0.853 -1.692", "H 1.527 -2.030 0.004", "H -0.340 -2.316 -1.146"], "the reactants' complex": ["O -0.701 -2.214 -1.548", "Ga -0.450 -0.387 -1.777", "O -1.646 0.122 -0.291", "O 1.308 -0.082 -0.951", "As -0.695 1.037 -3.706", "O -1.530 -1.885 1.526", "O -0.663 -2.904 0.981", "O -0.589 2.048 1.158", "O 0.009 -0.065 2.833", "O 1.767 -1.440 1.223", "O 1.603 2.538 -0.418", "H -0.214 -2.758 -2.184", "H -1.725 -0.626 0.363", "H 2.434 2.844 -0.020", "H 1.505 -0.605 -0.100", "H 0.196 0.128 -4.549", "H -1.971 0.325 -4.147", "H 1.496 0.878 -0.766", "H -0.678 -2.695 -0.010", "H -1.317 0.913 0.237", "H 0.197 2.359 0.647", "H -1.096 2.839 1.397", "H -0.211 0.778 2.370", "H -0.035 0.120 3.783", "H 1.357 -0.876 1.917", "H 1.108 -2.160 1.133", "H 1.466 3.103 -1.196", "H -0.925 -1.334 2.096"], "saddle 1": ["O 0.120 0.850 1.475", "Ga -1.118 1.072 0.070", "O 0.843 -3.111 0.590", "O -0.857 -0.245 -1.418", "As -2.898 2.687 -0.263", "O -2.254 -0.483 0.964", "O -2.771 -1.412 -0.020", "O 0.381 2.174 -1.075", "O 2.830 1.022 -0.735", "O -0.423 -1.501 2.207", "O 1.549 -1.312 -1.363", "H 0.962 1.301 1.318", "H 1.621 -3.534 0.984", "H -1.520 -0.952 -1.240", "H -3.669 -1.072 -0.184", "H -1.979 3.891 -0.070", "H -3.299 2.657 1.209", "H -1.339 -1.198 1.669", "H 1.194 -2.508 -0.110", "H 0.412 3.105 -0.800", "H 1.888 -1.671 -2.197", "H 0.051 -0.679 -1.441", "H 0.067 -2.167 1.618", "H 3.555 1.318 -1.309", "H 0.051 -0.605 2.058", "H 3.181 1.081 0.169", "H 2.122 -0.535 -1.145", "H 1.303 1.826 -0.963"], "intermediate 1": ["O 0.887 1.314 0.235", "Ga 1.242 -0.479 -0.454", "O -0.561 -1.075 -0.926", "O -0.352 2.652 -1.646", "As 2.863 -0.437 -2.238", "O 2.700 -1.045 1.729", "O 1.461 -1.508 1.122", "O -2.334 -1.015 0.971", "O -1.367 0.427 -2.985", "O -0.313 1.544 2.543", "O -0.464 -1.133 2.926", "H 0.395 1.885 -0.438", "H -0.921 -0.572 -1.711", "H -0.780 1.935 -2.169", "H -1.079 3.210 -1.330", "H 2.420 -1.812 -2.733", "H 1.873 0.289 -3.148", "H 3.309 -1.781 1.540", "H 0.300 -1.364 2.329", "H -2.924 -1.783 0.943", "H -1.269 -1.053 -0.195", "H -0.383 0.610 2.861", "H -0.891 0.222 -3.806", "H -2.308 0.409 -3.222", "H 0.256 1.995 3.185", "H 0.418 1.400 1.129", "H -1.778 -1.135 1.781", "H -0.400 -1.700 3.708"], "saddle 2": ["O -1.411 -0.074 2.908", "Ga -1.004 -0.075 0.782", "O 0.809 0.532 1.288", "O -2.041 1.445 0.567", "As -1.587 -2.506 0.700", "O -0.638 -0.541 -1.068", "O -0.134 0.629 -2.227", "O 1.805 -1.803 -1.219", "O -2.115 2.236 -1.928", "O 2.298 -1.601 1.437", "O 1.832 1.802 -0.861", "H -0.916 0.590 3.418", "H 1.426 -0.258 1.434", "H 0.897 -1.408 -1.184", "H -2.444 1.785 1.378", "H -0.447 -3.073 -0.125", "H -2.579 -2.489 -0.452", "H 1.226 1.053 0.550", "H -0.933 1.275 -2.180", "H 1.675 -2.701 -1.559", "H -2.229 2.017 -0.957", "H 2.732 1.534 -1.111", "H -1.219 -0.929 3.330", "H -2.925 1.929 -2.365", "H 3.239 -1.441 1.606", "H 2.228 -1.782 0.462", "H 0.621 1.083 -1.749", "H 1.834 2.773 -0.877"], "the products' complex": ["O 2.398 0.699 0.982", "Ga 0.705 0.890 0.320", "O -0.045 2.542 0.083", "O -0.574 -0.054 1.391", "As 2.076 -0.376 -2.580", "O -2.662 2.588 -0.552", "O 0.730 -0.159 -1.268", "O 0.254 -2.464 1.762", "O -1.546 -1.158 -1.925", "O -2.874 0.024 0.146", "O 2.861 -1.954 1.272", "H 2.568 1.257 1.756", "H 0.525 3.141 -0.423", "H -0.295 -1.020 1.578", "H -1.695 2.647 -0.327", "H 3.069 -1.006 -1.608", "H 2.647 1.020 -2.355", "H -3.100 3.234 0.023", "H -0.165 -0.550 -1.570", "H 1.232 -2.367 1.600", "H 0.170 -2.785 2.673", "H -1.501 -0.068 0.990", "H -2.944 0.993 -0.088", "H -2.153 -0.786 -1.240", "H -3.710 -0.230 0.566", "H -1.876 -0.826 -2.774", "H 2.770 -0.969 1.176", "H 3.138 -2.263 0.396"], "saddle 3": ["O -0.853 -2.562 -0.861", "Ga 0.164 -0.694 -0.565", "O -0.643 -0.740 1.306", "O 1.711 -1.621 -0.052", "As 0.281 -0.311 -3.083", "O -2.797 0.408 0.200", "O -1.637 0.124 -1.084", "O 1.125 0.852 2.556", "O 3.029 -0.982 2.176", "O 0.971 1.196 -0.130", "O -1.023 2.754 -1.199", "H -1.818 -2.494 -0.954", "H -0.138 -0.165 1.939", "H 1.897 0.223 2.601", "H 2.563 -1.269 1.337", "H -0.136 1.137 -3.270", "H -1.019 -0.895 -3.606", "H -3.446 -0.251 -0.104", "H -1.505 1.100 -1.263", "H 1.141 1.395 3.359", "H -0.702 -3.201 -0.144", "H 2.319 -1.718 -0.799", "H 0.369 1.916 -0.432", "H 3.007 -1.756 2.759", "H 1.091 1.311 0.846", "H -1.541 -0.330 1.187", "H -1.554 3.373 -0.674", "H -0.858 3.198 -2.046"], "intermediate 2": ["O 1.078 1.214 0.993", "Ga 1.142 0.223 -0.598", "O -0.599 -0.650 -0.851", "O 0.425 1.862 -1.774", "As 2.980 -0.496 -1.996", "O 2.081 -0.940 2.092", "O 1.492 -1.501 0.901", "O -2.211 -0.637 1.206", "O -1.651 0.595 -3.001", "O -1.221 1.549 2.342", "O -0.586 -2.699 1.940", "H 1.566 2.048 0.913", "H -1.091 -0.318 -1.647", "H 1.126 2.211 -2.351", "H -0.316 1.594 -2.371", "H 3.322 0.933 -2.408", "H 3.962 -0.480 -0.829", "H 1.812 0.014 1.975", "H 0.673 -1.979 1.261", "H -3.167 -0.600 1.047", "H -1.247 -0.635 -0.074", "H -1.961 0.192 1.706", "H -2.553 0.951 -2.963", "H -1.561 0.201 -3.884", "H -1.020 1.459 3.286", "H -0.345 1.466 1.876", "H -1.311 -2.061 1.739", "H -0.821 -3.514 1.470"]}, "notes_on_the_results": {"doubts": ["For saddle 3: Its closed shell is unstable: letting the spins polarise lowers PBE0's energy by 0.02 eV in a small basis, but the energies are the closed shell's."]}, "run_times": ["search by a learned potential (OrbMol-v2) plus a model of solvation, 3 runs (28 atoms): 275 to 991 s each on 32 vCPUs (AMD EPYC).", "convergence of saddles, with the descents to their ends, by B3LYP-D4 in C-PCM water, in PySCF, 15 runs (28 atoms): 408 to 2,781 s each on 8 vCPUs (AMD EPYC, Intel Xeon).", "relaxation of the lowest candidates by B3LYP-D4 in C-PCM water, in PySCF, 6 runs (28 atoms): 228 to 706 s each on 8 vCPUs (AMD EPYC, Intel Xeon).", "vibrations by B3LYP-D4 in C-PCM water, in PySCF, 12 runs (28 atoms): 614 to 989 s each on 32 vCPUs (AMD EPYC, Intel Xeon).", "def2-TZVPD single points in PySCF, in four functionals in SMD water, and in ωB97M-V also in C-PCM and a vacuum, 16 runs (28 atoms): 485 to 1,376 s each on 8 vCPUs (AMD EPYC, Intel Xeon).", "search by a learned potential (OrbMol-v2) plus a model of solvation, 8 runs (11 to 28 atoms): 50 to 2,235 s each on 16 vCPUs (AMD EPYC, Intel Xeon).", "relaxation of the lowest candidates by B3LYP-D4 in C-PCM water, in PySCF, 10 runs (3 to 17 atoms): 17 to 239 s each on 4 vCPUs (AMD EPYC, Intel Xeon).", "vibrations by B3LYP-D4 in C-PCM water, in PySCF, 3 runs (3 to 11 atoms): 7 to 272 s each on 4 vCPUs (AMD EPYC).", "vibrations by B3LYP-D4 in C-PCM water, in PySCF, 3 runs (12 to 17 atoms): 101 to 244 s each on 16 vCPUs (AMD EPYC, Intel Xeon).", "search by a learned potential (OrbMol-v2) plus a model of solvation, 2 runs (3 to 4 atoms): 10 to 60 s each on 4 vCPUs (AMD EPYC).", "def2-TZVPD single points in PySCF, in four functionals in SMD water, and in ωB97M-V also in C-PCM and a vacuum, 6 runs (3 to 17 atoms): 18 to 389 s each on 4 vCPUs (AMD EPYC)."]}